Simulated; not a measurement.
{"formula": "SrZn2Si2", "space_group": "P4/nmm", "property": "electric field gradients and quadrupole couplings", "method": {"name": "r²SCAN", "program": "dft", "known_error": "In our tests on 74 crystals, 83 quadrupole couplings of various elements lay typically 10% from the measured ones, and within 25% four times in five, though small ones can be far off."}, "notes": ["The gradients are for atoms at rest. Vzz is the tensor's principal value of largest size. A coupling is the size of eQVzz/h, for the isotope's tabulated quadrupole moment Q (Stone, IAEA, INDC(NDS)-0833, 2021). A site's number counts its element's sites in the structure's order."], "caution": "Some of these results are doubtful; see the notes after them.", "structure": {"origin_choice": 2, "cell": {"a": 4.264, "c": 10.474}, "sites": [["Sr", "2c", 0.25, 0.25, 0.2487], ["Zn", "2a", 0.75, 0.25, 0], ["Zn", "2c", 0.25, 0.25, 0.6329], ["Si", "2b", 0.75, 0.25, 0.5], ["Si", "2c", 0.25, 0.25, 0.8669]], "relaxed_in": "r²SCAN", "starting_structure": "a calculated one from the Open Quantum Materials Database"}, "values": {"sites": {"Sr": {"Vzz_1e21_V_per_m2": 2.31, "asymmetry": 0.0, "isotope": "87Sr", "quadrupole_coupling_size_MHz": 17.1, "highest_NQR_line_MHz": 2.84}, "Zn1": {"Vzz_1e21_V_per_m2": -2.72, "asymmetry": 0.0, "Vzz_axis": "along c", "isotope": "67Zn", "quadrupole_coupling_size_MHz": 8.01, "highest_NQR_line_MHz": 2.4}, "Zn2": {"Vzz_1e21_V_per_m2": -2.88, "asymmetry": 0.0, "Vzz_axis": "along c (towards a neighbouring Si)", "isotope": "67Zn", "quadrupole_coupling_size_MHz": 8.51, "highest_NQR_line_MHz": 2.55}, "Si1": {"Vzz_1e21_V_per_m2": -5.22, "asymmetry": 0.0}, "Si2": {"Vzz_1e21_V_per_m2": 0.11, "asymmetry": 0.0}}}, "ground_state": {"method": "r²SCAN", "program": "dft", "energy_above_hull_meV_per_atom": 41, "magnetic_order": "none"}, "notes_on_the_results": {"notes": ["At Sr, Si1 and Si2, a coarser mesh of k-points may change the gradient by up to a quarter, or by 0.04 × 10²¹ V/m² where it is small.", "The remaining notes are on the crystal's structure and ground state.", "The crystal lies 41 meV per atom above another structure of this formula, one built by analogy with a form of SrZn₂Ge₂, in space group I4/mmm."]}, "run_times": {"this_property": ["r²SCAN single point with electric field gradients (10 atoms, 2,048 k-points): 16 s on 16 vCPUs (Intel Xeon).", "r²SCAN single point with electric field gradients (10 atoms, 968 k-points): 40 s on 4 vCPUs (Intel Xeon).", "Together these used 6.9 vCPU-minutes."]}}